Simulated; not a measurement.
{"step": "AlH2F* → AlHF* + H*", "face": "RuAl(100)", "about": "Part of a network of reactions for the thermal atomic layer deposition of RuAl on itself. The slab was cut from the crystal at rev-vdW-DF2's lattice (a = 2.993 Å), and is 8.8 Å thick, with its lowest 57% of atoms held and Al outermost. In rev-vdW-DF2 it had the lowest surface energy of 8 endings of 5 low-index faces that aren't polar, each in its smallest cell, at chemical potentials midway between those of the film's equilibria with its two neighbouring solids. In rev-vdW-DF2's tests of this slab with Cl, CO and an adatom, a finer k-mesh than the energies' moved an energy of adsorption by up to 0.02 eV (0.9%), a wider cell (where the site was the same) by 0.02 eV (0.9%), and more held layers by 0.02 eV (1.2%), where the percentages are of those energies' mean size.", "method": "Plane-wave PAW DFT in our DFT code. rev-vdW-DF2 made the structures and vibrations, from starts that learned potentials proposed, and r²SCAN+rVV10, optB88-vdW and RPBE are single points on those structures. optB88-vdW is close kin to rev-vdW-DF2, so their agreement shows little, and RPBE has no dispersion, so it binds large fragments too weakly. A star marks what is adsorbed. Each fragment is alone in its cell on a clean face, where a film that grows is crowded and rough. Energies are electronic, with no zero-point energy unless they say so. The slab is Al48Ru36, with its lowest 48 atoms held, in a cell of 1.07 nm² by 25 Å, with a dipole correction. Its k-mesh is 2×2 shifted for structures and 3×3 for energies, which are extrapolated from a Gaussian smearing of 0.2 eV. Each energy had a search for lower electronic states. rev-vdW-DF2's also tested for a magnet, and the other methods have spin only where it found one. Wavenumbers are with the slab held still, so by the reduced mass the stretch of a bond to one of its atoms is too low, by up to about half where that atom is much the lighter. Reactants and products are each at their lowest found, and apart, from runs that aren't among those timed here. Free molecules and solids were relaxed in rev-vdW-DF2 too, in cells and meshes of their own, and each method has one cutoff for them and the slab. Atoms count as bonded within 1.22 times the sum of their covalent radii plus 0.1 Å, and hollows of different stacking aren't told apart.", "search": "The learned potential PET-MAD began 18 scans and 40 guesses with the bonds half made, and refined the lowest, which it also tried at 24 other places. Another learned potential climbed from 32 copies of the lowest tops. DFT tried 4 of the lowest paths, and a lower one may exist. Moves between sites and conformers are taken to be faster than the step. One calculator jumped between all these structures, which is the likely cause of any warning on its trajectory's energy.", "known_errors": ["Against 15 barriers of small molecules on Ru, Rh, Ir and NiAl, derived from measurements (three are those of functionals that match molecular beams, one of them RPBE), the mean absolute error was 0.41 eV (46% of the mean size) in rev-vdW-DF2, 0.50 (55%) in r²SCAN+rVV10, 0.35 (39%) in optB88-vdW and 0.16 (18%) in RPBE. On average rev-vdW-DF2 put the 7 from the gas 0.56 eV (77%) too low, the 5 splittings on the surface 0.29 eV (31%) too low and the 3 recombinations 0.28 eV (22%) too high. In rev-vdW-DF2, 29 differences between them of over 0.2 eV (0.87 on average) were 58% off, and 86% had the right sign. So rev-vdW-DF2 missed our pass mark (0.2 eV and 25%, with differences under 50% off and 85% right in sign). RPBE met it. Trends between faces are barely tested. No measured case had a halogen, a precursor or a large ligand, or was on Mo or a silicide.", "In all 26 whole reactions that were checked against tabulated enthalpies (of metal halides, carbonyls and RuO₄), all four methods put the way from the gaseous precursor to the film too far uphill, by a mean 1.6 to 1.9 eV a molecule (47% to 57% of the mean size). Their spread doesn't show this error, and how it's shared among the steps is unknown.", "A random 162 steps were searched again on PET-MAD alone, about three times as hard and from another seed. In rev-vdW-DF2 its top was over 0.1 eV lower (about 14% of a typical barrier) in 24, and that much higher in 11. Only 10 of the lower ones were converged saddles that lead to the products, and those were at most 0.5 eV lower.", "As a test of the program alone, VASP made r²SCAN+rVV10 single points on the same structures for 1099 steps of smaller fragments without spin. Its barriers differed from our DFT code's by a mean 0.004 eV (0.6% of their mean size), and by at most 0.03."], "outcome": "The top is a saddle that was converged on DFT's forces, with a negative curvature along its mode. DFT relaxations from its two sides gave the structures before and after it. Those could stop at 0.05 eV/Å, so either may be a shelf and no true minimum.", "top_above_the_reactants_eV": {"rev-vdW-DF2": 1.08, "r²SCAN+rVV10": 1.3, "optB88-vdW": 1.05, "RPBE": 1.02, "range": "0.28 eV, 25% of their mean size (0.25 eV without RPBE)"}, "top_above_the_free_molecule_eV": {"rev-vdW-DF2": -1.29, "r²SCAN+rVV10": -1.36, "optB88-vdW": -1.33, "RPBE": -0.88, "range": "0.48 eV, 40% of their mean size (0.07 eV without RPBE)", "signs": "agree"}, "reaction_energy_eV": {"rev-vdW-DF2": 0.52, "r²SCAN+rVV10": 0.84, "optB88-vdW": 0.49, "RPBE": 0.46, "range": "0.38 eV, 66% of their mean size (0.35 eV without RPBE)", "signs": "agree"}, "rates": {"about": "By transition-state theory, at kT/h over the highest in free energy of the top and the two sides, with no tunnelling, diffusion or count of equivalent paths. Where two fragments meet, a constant is per site, and is to be multiplied by both coverages. The adsorbate's atoms vibrate harmonically on a rigid slab, with imaginary modes and those under 50 cm⁻¹ raised to that, which understates the entropy of what is loosely bound.", "°C": [200, 300, 400], "forward": {"rev-vdW-DF2_zero_point_change_to_the_top_eV": -0.09, "rev-vdW-DF2_prefactor_over_the_top_at_300_°C_per_s": "1.8e+13", "log10_rate_constant_per_s": {"rev-vdW-DF2": [2.6, 4.5, 5.9], "r²SCAN+rVV10": [0.2, 2.6, 4.2], "optB88-vdW": [2.9, 4.8, 6.1], "RPBE": [3.2, 5.0, 6.3], "range": [3.0, 2.4, 2.1], "range_without_RPBE": [2.7, 2.2, 1.9]}}, "backward": {"rev-vdW-DF2_zero_point_change_to_the_top_eV": -0.06, "rev-vdW-DF2_prefactor_over_the_top_at_300_°C_per_s": "8.4e+12", "log10_rate_constant_per_s": {"rev-vdW-DF2": [7.4, 8.5, 9.2], "r²SCAN+rVV10": [8.6, 9.4, 10.0], "optB88-vdW": [7.5, 8.5, 9.2], "RPBE": [7.4, 8.5, 9.2], "range": [1.2, 0.9, 0.8], "range_without_RPBE": [1.2, 0.9, 0.8]}}, "from_the_gas": {"about": "Of an ideal gas that is trapped at every collision, and then either leaves or takes this step, on 15 sites a nm².", "collisions_per_site_and_s_at_10_Pa": [12000.0, 11000.0, 9800.0], "log10_chance_per_collision": {"rev-vdW-DF2": [0.0, 0.0, 0.0], "r²SCAN+rVV10": [0.0, 0.0, 0.0], "optB88-vdW": [0.0, 0.0, 0.0], "RPBE": [0.0, 0.0, 0.0], "range": [0.0, 0.0, 0.0], "range_without_RPBE": [0.0, 0.0, 0.0]}}}, "in_rev-vdW-DF2": {"apart": {"AlH2F*": "Al to 4 Al and 1 Ru; F to 1 Al; H to 1 Al", "AlHF*": "Al to 4 Al and 1 Ru; F to 1 Al; H to 1 Al", "H*": "H to 1 Al"}, "along_the_path": {"before": {"eV_against_the_top_on_the_structures_mesh": -1.09, "parting_Al1–H4_Å": 1.75, "bonded": "Al to 4 Al and 1 Ru; F to 1 Al; H to 1 Al"}, "top": {"eV_against_the_top_on_the_structures_mesh": 0.0, "parting_Al1–H4_Å": 3.7, "bonded": "Al to 4 Al and 1 Ru; F to 1 Al; H to 1 Al"}, "after": {"eV_against_the_top_on_the_structures_mesh": -0.26, "parting_Al1–H4_Å": 4.84, "bonded": "Al to 4 Al and 1 Ru; F to 1 Al; H to 1 Al"}}, "at_the_top": {"bonds_to_the_slab_Å": {"Al1–Ru(s)": [2.42], "Al1–Al(s)": [2.68, 2.84, 2.88, 2.98], "F2–Al(s)": [1.9], "H4–Al(s)": [1.75]}, "own_bonds_Å": {"Al1–F2": 1.84, "Al1–H3": 1.59}, "bader_charge_e": -0.52, "bader_charges_e": {"Al1": 1.93, "F2": -0.97, "H3": -0.7, "H4": -0.79}, "work_function_eV": {"clean": 3.36, "with_it": 3.96}, "d_band_centre_of_the_bonded_atoms_when_clean_eV": -1.24, "largest_move_of_a_slab_atom_Å": 0.58, "wavenumbers_cm-1": "263i 127 156 166 282 319 358 485 585 620 1271 1852", "structure_Å": "Al1 0.00 0.00 1.74; F2 1.78 0.32 2.05; H3 -0.67 -0.25 3.16; H4 -2.09 3.05 1.57; Ru(s) -0.14 -0.03 -0.68; Al(s) -2.39 -0.50 0.03; Al(s) 0.32 -2.31 0.05; Al(s) 2.16 0.38 0.19; Al(s) -0.69 2.25 0.15; Al(s) -2.96 3.59 0.16"}}, "notes": ["No barrier was sought between the gas and its adsorbed state."], "run_times": ["a search for a fragment's poses with the learned potential PET-MAD (88 atoms): 118 s on 16 vCPUs (AMD EPYC).", "a search for a step's saddles with the learned potential PET-MAD (88 atoms): 1,567 s on 16 vCPUs (Intel Xeon).", "rev-vdW-DF2 search for a saddle and its ends in our DFT code, with the learned potential PET-MAD choosing the steps, 2 runs (88 atoms): 418 to 634 s each on 16 vCPUs (AMD EPYC).", "rev-vdW-DF2 relaxation of a slab in our DFT code (84 atoms): 28 s on 16 vCPUs (AMD EPYC).", "rev-vdW-DF2 single point on a slab in our DFT code, with a search for lower electronic states, 3 runs (84 to 88 atoms): 19 to 197 s each on 16 vCPUs (AMD EPYC).", "r²SCAN+rVV10 single point on a slab in our DFT code, with a search for lower electronic states, 2 runs (84 to 88 atoms): 89 to 239 s each on 16 vCPUs (AMD EPYC, Intel Xeon).", "optB88-vdW single point on a slab in our DFT code, with a search for lower electronic states, 2 runs (84 to 88 atoms): 38 to 42 s each on 16 vCPUs (AMD EPYC).", "RPBE single point on a slab in our DFT code, with a search for lower electronic states, 2 runs (84 to 88 atoms): 21 to 49 s each on 16 vCPUs (AMD EPYC, Intel Xeon).", "searches for saddles and their ends with a learned potential, and not DFT (88 atoms): 8 s on one shared H100.", "rev-vdW-DF2 force constants of an adsorbate by finite differences in our DFT code (88 atoms): 283 s on 16 vCPUs (AMD EPYC)."]}